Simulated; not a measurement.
{"formula": "MgV3O7", "space_group": "Pnma", "property": "band gap", "method": {"name": "HSE06, without phonons or spin–orbit coupling", "program": "dft", "known_error": "In our tests on seven magnetic oxides of Ti or V, HSE06's gap was 0.9 to 2.2 eV wider than the measured one."}, "notes": ["HSE06's band edges were sought on its k-mesh, at points where the ground state's bands lie at or near their edges, and where its own levels pointed to a narrower gap. So a place that symmetry doesn't fix is usually taken from those bands, and is only rough.", "Excitations within a partly filled d shell can absorb light far below this gap.", "Coordinates of k are in the reciprocal axes of the conventional cell.", "The remaining notes are on the crystal's structure and ground state.", "r²SCAN+U can choose the wrong magnetic order, or give one to a crystal that really has none.", "A U can give moments to a compound with one d electron that really has none, as it does the metal SrVO₃, and VO₂, whose ions really pair."], "caution": "The crystal's structure or ground state is in some doubt; see the notes after the results.", "values": {"band_gap_eV": 3.83, "gap_type": "direct", "valence_top_at": "near k = (0, 0, 0.25)", "conduction_bottom_at": "near k = (0, 0, 0.25)", "least_direct_gap_eV": 3.83, "sizes_of_the_largest_moments_within_atomic_spheres_μB": {"V": 0.71}}, "structure": {"cell": {"a": 9.985, "b": 10.062, "c": 5.241}, "sites": [["Mg", "4c", 0.0822, 0.25, 0.1583], ["V", "4c", 0.2869, 0.25, 0.7026], ["V", "8d", 0.1813, 0.5265, 0.7124], ["O", "4c", 0.4492, 0.25, 0.68], ["O", "8d", 0.0329, 0.5923, 0.7267], ["O", "8d", 0.2144, 0.121, 0.9522], ["O", "8d", 0.2158, 0.1188, 0.4698]], "relaxed_in": "r²SCAN+U (U = 1 eV on V)", "starting_structure": "a calculated one from the Alexandria database"}, "ground_state": {"method": "r²SCAN+U", "program": "dft", "energy_above_hull_meV_per_atom": 30, "band_gap_eV": 2.23, "magnetic_order": "antiferromagnetic", "kind_of_order_is_decided_in_this_method": false}, "notes_on_the_results": {"notes": ["The valence bands are as high at a point near k = (0.5, 0.01, 0.29), to within 0.01 eV.", "The remaining notes are on the crystal's structure and ground state.", "The magnetic order is undecided, since the lowest states are too close to rank with confidence."]}, "run_times": {"this_property": ["HSE06 single point with band energies (44 atoms, 16 k-points, bands at 7 k-points, spin-polarised): 1.8 min on 32 vCPUs (AMD EPYC)."]}}